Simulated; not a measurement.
{"series": "A free film of monoclinic (P2₁/c) HfO2 with (010) faces, at its crystal's own lattice, bare", "what_changes": "the thickness", "about": "These values are gathered from the members' own records, and the series may have further members that aren't given here. A pair of members is compared in the methods that have both. The methods disagree on it if two put it in opposite orders, each by more than any stated margin, and it's otherwise too close to tell if one is within that margin. Signs are counted likewise. A percentage is null where the mean size is within the margin. Agreement between methods doesn't show that they're right.", "quantities": [{"quantity": "the mean surface energy of its two faces, in J/m²", "methods_and_checks": ["Single points, in VASP unless another code is named, on r²SCAN+rVV10 structures that the learned potential PET-MAD searched, at 0 K with static nuclei. One-shot HSE06 is HSE06's energy and levels on r²SCAN+rVV10's orbitals, without self-consistency. r²SCAN+rVV10's bare surface energies, as means over Wulff shapes, against 17 measured on oxides, nearly all by calorimetry on powders: 28% off on average (our mark is 25%), and 7 are too large in size; the changes between them are 79% off (mark 50%), and 37 of 49 go the right way. This missed our marks. The measurements disagree too: monoclinic ZrO2 has 3.45 J/m² by its heat of solution (Radha et al., 2009), and 1.93 by that of adsorbing water (Drazin and Castro, 2015). r²SCAN+rVV10's shifts of the outer atoms, against 18 from diffraction on TiO2, Al2O3, MgO and ZnO: 64% off on average (our mark is 40%), and 12 are too large in size; 16 of 18 have the right sign. This missed our marks. A search with twice the effort, from another seed, found a lower form, by over 0.02 J/m², in 0 of 40 bare films that keep their phase. The largest gain was 0.00 J/m², or 0% of their mean surface energy. The records give the forms so found, but a film with no such start may have missed as much."], "members": [{"member": "2 layers", "note": "A film that we count as having left this phase is 1.37 J/m² lower in r²SCAN+rVV10. Any faces with which it leaves its phase are passed over, so its faces needn't be those that it has at other thicknesses.", "r²SCAN+rVV10": 2.579, "r²SCAN": 2.347, "PBEsol": 2.195, "LDA": 2.43, "one-shot HSE06": 2.175, "HSE06": 2.169}, {"member": "3 layers", "note": "A film that we count as having left this phase is 0.44 J/m² lower in r²SCAN+rVV10. Any faces with which it leaves its phase are passed over, so its faces needn't be those that it has at other thicknesses.", "r²SCAN+rVV10": 2.53, "r²SCAN": 2.285, "PBEsol": 2.164, "LDA": 2.451, "one-shot HSE06": 2.146, "HSE06": 2.141}, {"member": "4 layers", "note": "A film that we count as having left this phase is 0.86 J/m² lower in r²SCAN+rVV10. Any faces with which it leaves its phase are passed over, so its faces needn't be those that it has at other thicknesses.", "r²SCAN+rVV10": 2.449, "r²SCAN": 2.193, "PBEsol": 2.078, "LDA": 2.357, "one-shot HSE06": 2.034, "HSE06": 2.028}, {"member": "5 layers", "note": "It narrowly fails our marks itself, but is counted as keeping its phase, since it has a thicker film's faces.", "r²SCAN+rVV10": 1.795, "r²SCAN": 1.568, "PBEsol": 1.481, "LDA": 1.728, "one-shot HSE06": 1.441, "HSE06": 1.44}, {"member": "6 layers", "r²SCAN+rVV10": 1.796, "r²SCAN": 1.563, "PBEsol": 1.478, "LDA": 1.733, "one-shot HSE06": 1.433, "HSE06": 1.431}, {"member": "7 layers", "r²SCAN+rVV10": 1.825, "r²SCAN": 1.594, "PBEsol": 1.505, "LDA": 1.758, "one-shot HSE06": 1.467, "HSE06": 1.465}, {"member": "8 layers", "r²SCAN+rVV10": 1.817, "r²SCAN": 1.585, "PBEsol": 1.497, "LDA": 1.75, "one-shot HSE06": 1.456, "HSE06": 1.454}, {"member": "12 layers", "r²SCAN+rVV10": 1.818, "r²SCAN": 1.586, "PBEsol": 1.498, "LDA": 1.75, "one-shot HSE06": 1.456}], "agreement": {"margin": 0.02, "all methods": {"on_each_member's_sign": {"agree": 8, "disagree": 0}, "on_each_pair's_order": {"agree": 19, "disagree": 1, "too_close_to_tell": 8}}, "r²SCAN against r²SCAN+rVV10": {"on_each_member's_sign": {"agree": 8, "disagree": 0}, "on_each_pair's_order": {"agree": 22, "disagree": 0, "too_close_to_tell": 6}, "mean_difference": -0.236, "mean_absolute_difference_as_percent_of_the_mean_size": 11.4, "mean_absolute_difference_in_changes_between_members_as_percent_of_their_mean_size": 2.5}, "PBEsol against r²SCAN+rVV10": {"on_each_member's_sign": {"agree": 8, "disagree": 0}, "on_each_pair's_order": {"agree": 20, "disagree": 0, "too_close_to_tell": 8}, "mean_difference": -0.339, "mean_absolute_difference_as_percent_of_the_mean_size": 16.3, "mean_absolute_difference_in_changes_between_members_as_percent_of_their_mean_size": 8.1}, "LDA against r²SCAN+rVV10": {"on_each_member's_sign": {"agree": 8, "disagree": 0}, "on_each_pair's_order": {"agree": 21, "disagree": 1, "too_close_to_tell": 6}, "mean_difference": -0.0815, "mean_absolute_difference_as_percent_of_the_mean_size": 3.9, "mean_absolute_difference_in_changes_between_members_as_percent_of_their_mean_size": 6.9}, "one-shot HSE06 against r²SCAN+rVV10": {"on_each_member's_sign": {"agree": 8, "disagree": 0}, "on_each_pair's_order": {"agree": 22, "disagree": 0, "too_close_to_tell": 6}, "mean_difference": -0.375, "mean_absolute_difference_as_percent_of_the_mean_size": 18.1, "mean_absolute_difference_in_changes_between_members_as_percent_of_their_mean_size": 6.6}, "HSE06 against r²SCAN+rVV10": {"on_each_member's_sign": {"agree": 7, "disagree": 0}, "on_each_pair's_order": {"agree": 18, "disagree": 0, "too_close_to_tell": 3}, "mean_difference": -0.38, "mean_absolute_difference_as_percent_of_the_mean_size": 18.0, "mean_absolute_difference_in_changes_between_members_as_percent_of_their_mean_size": 7.3}}}, {"quantity": "the film's energy over the compound's usual crystal, in meV per cation", "methods_and_checks": ["Single points, in VASP unless another code is named, on r²SCAN+rVV10 structures that the learned potential PET-MAD searched, at 0 K with static nuclei. One-shot HSE06 is HSE06's energy and levels on r²SCAN+rVV10's orbitals, without self-consistency. r²SCAN+rVV10's bare surface energies, as means over Wulff shapes, against 17 measured on oxides, nearly all by calorimetry on powders: 28% off on average (our mark is 25%), and 7 are too large in size; the changes between them are 79% off (mark 50%), and 37 of 49 go the right way. This missed our marks. The measurements disagree too: monoclinic ZrO2 has 3.45 J/m² by its heat of solution (Radha et al., 2009), and 1.93 by that of adsorbing water (Drazin and Castro, 2015). r²SCAN+rVV10's shifts of the outer atoms, against 18 from diffraction on TiO2, Al2O3, MgO and ZnO: 64% off on average (our mark is 40%), and 12 are too large in size; 16 of 18 have the right sign. This missed our marks. A search with twice the effort, from another seed, found a lower form, by over 0.02 J/m², in 0 of 40 bare films that keep their phase. The largest gain was 0.00 J/m², or 0% of their mean surface energy. The records give the forms so found, but a film with no such start may have missed as much."], "members": [{"member": "2 layers", "note": "A film that we count as having left this phase is 1.37 J/m² lower in r²SCAN+rVV10. Any faces with which it leaves its phase are passed over, so its faces needn't be those that it has at other thicknesses.", "r²SCAN+rVV10": 2120.8, "r²SCAN": 1929.8, "PBEsol": 1804.6, "LDA": 1997.8, "one-shot HSE06": 1788.4, "HSE06": 1783.2}, {"member": "3 layers", "note": "A film that we count as having left this phase is 0.44 J/m² lower in r²SCAN+rVV10. Any faces with which it leaves its phase are passed over, so its faces needn't be those that it has at other thicknesses.", "r²SCAN+rVV10": 1386.8, "r²SCAN": 1252.5, "PBEsol": 1186.1, "LDA": 1343.7, "one-shot HSE06": 1176.5, "HSE06": 1173.7}, {"member": "4 layers", "note": "A film that we count as having left this phase is 0.86 J/m² lower in r²SCAN+rVV10. Any faces with which it leaves its phase are passed over, so its faces needn't be those that it has at other thicknesses.", "r²SCAN+rVV10": 1006.7, "r²SCAN": 901.8, "PBEsol": 854.3, "LDA": 969.1, "one-shot HSE06": 836.3, "HSE06": 833.8}, {"member": "5 layers", "note": "It narrowly fails our marks itself, but is counted as keeping its phase, since it has a thicker film's faces.", "r²SCAN+rVV10": 590.5, "r²SCAN": 515.9, "PBEsol": 487.2, "LDA": 568.5, "one-shot HSE06": 474.1, "HSE06": 473.7}, {"member": "6 layers", "r²SCAN+rVV10": 492.2, "r²SCAN": 428.5, "PBEsol": 405.1, "LDA": 475.0, "one-shot HSE06": 392.7, "HSE06": 392.3}, {"member": "7 layers", "r²SCAN+rVV10": 428.7, "r²SCAN": 374.4, "PBEsol": 353.6, "LDA": 412.9, "one-shot HSE06": 344.6, "HSE06": 344.2}, {"member": "8 layers", "r²SCAN+rVV10": 373.5, "r²SCAN": 325.8, "PBEsol": 307.8, "LDA": 359.8, "one-shot HSE06": 299.3, "HSE06": 299.0}, {"member": "12 layers", "r²SCAN+rVV10": 249.2, "r²SCAN": 217.4, "PBEsol": 205.3, "LDA": 239.8, "one-shot HSE06": 199.6}], "agreement": {"margin": 3.0, "all methods": {"on_each_member's_sign": {"agree": 8, "disagree": 0}, "on_each_pair's_order": {"agree": 28, "disagree": 0}}, "r²SCAN against r²SCAN+rVV10": {"on_each_member's_sign": {"agree": 8, "disagree": 0}, "on_each_pair's_order": {"agree": 28, "disagree": 0}, "mean_difference": -87.8, "mean_absolute_difference_as_percent_of_the_mean_size": 10.6, "mean_absolute_difference_in_changes_between_members_as_percent_of_their_mean_size": 8.6}, "PBEsol against r²SCAN+rVV10": {"on_each_member's_sign": {"agree": 8, "disagree": 0}, "on_each_pair's_order": {"agree": 28, "disagree": 0}, "mean_difference": -131.0, "mean_absolute_difference_as_percent_of_the_mean_size": 15.7, "mean_absolute_difference_in_changes_between_members_as_percent_of_their_mean_size": 14.1}, "LDA against r²SCAN+rVV10": {"on_each_member's_sign": {"agree": 8, "disagree": 0}, "on_each_pair's_order": {"agree": 28, "disagree": 0}, "mean_difference": -35.2, "mean_absolute_difference_as_percent_of_the_mean_size": 4.2, "mean_absolute_difference_in_changes_between_members_as_percent_of_their_mean_size": 5.1}, "one-shot HSE06 against r²SCAN+rVV10": {"on_each_member's_sign": {"agree": 8, "disagree": 0}, "on_each_pair's_order": {"agree": 28, "disagree": 0}, "mean_difference": -142.0, "mean_absolute_difference_as_percent_of_the_mean_size": 17.1, "mean_absolute_difference_in_changes_between_members_as_percent_of_their_mean_size": 14.7}, "HSE06 against r²SCAN+rVV10": {"on_each_member's_sign": {"agree": 7, "disagree": 0}, "on_each_pair's_order": {"agree": 21, "disagree": 0}, "mean_difference": -157.0, "mean_absolute_difference_as_percent_of_the_mean_size": 17.2, "mean_absolute_difference_in_changes_between_members_as_percent_of_their_mean_size": 14.6}}}, {"quantity": "the film's gap, in eV", "methods_and_checks": ["Single points, in VASP unless another code is named, on r²SCAN+rVV10 structures that the learned potential PET-MAD searched, at 0 K with static nuclei. One-shot HSE06 is HSE06's energy and levels on r²SCAN+rVV10's orbitals, without self-consistency. The crystals' ionisation energies in HSE06, one-shot or self-consistent, against 9 from photoemission on oxides and GaN: 7% off on average (our mark is 10%), and 3 are too large in size; the changes between them are 71% off (mark 50%), and 24 of 27 go the right way. This missed our marks. A search with twice the effort, from another seed, found a lower form, by over 0.02 J/m², in 0 of 40 bare films that keep their phase. The largest gain was 0.00 J/m², or 0% of their mean surface energy. The records give the forms so found, but a film with no such start may have missed as much. One-shot gaps are wider than self-consistent ones by 10% in TiO2, 32% in CeO2, and within 5% of them in our other compounds that had both."], "members": [{"member": "2 layers", "note": "A film that we count as having left this phase is 1.37 J/m² lower in r²SCAN+rVV10. Any faces with which it leaves its phase are passed over, so its faces needn't be those that it has at other thicknesses.", "r²SCAN+rVV10": 3.88, "one-shot HSE06": 4.97, "HSE06": 4.86}, {"member": "3 layers", "note": "A film that we count as having left this phase is 0.44 J/m² lower in r²SCAN+rVV10. Any faces with which it leaves its phase are passed over, so its faces needn't be those that it has at other thicknesses.", "r²SCAN+rVV10": 3.92, "one-shot HSE06": 5.07, "HSE06": 4.95}, {"member": "4 layers", "note": "A film that we count as having left this phase is 0.86 J/m² lower in r²SCAN+rVV10. Any faces with which it leaves its phase are passed over, so its faces needn't be those that it has at other thicknesses.", "r²SCAN+rVV10": 4.12, "one-shot HSE06": 5.3, "HSE06": 5.18}, {"member": "5 layers", "note": "It narrowly fails our marks itself, but is counted as keeping its phase, since it has a thicker film's faces.", "r²SCAN+rVV10": 3.9, "one-shot HSE06": 5.1, "HSE06": 5.01}, {"member": "6 layers", "r²SCAN+rVV10": 4.39, "one-shot HSE06": 5.64, "HSE06": 5.54}, {"member": "7 layers", "r²SCAN+rVV10": 4.35, "one-shot HSE06": 5.59, "HSE06": 5.49}, {"member": "8 layers", "r²SCAN+rVV10": 4.32, "one-shot HSE06": 5.55, "HSE06": 5.45}, {"member": "12 layers", "r²SCAN+rVV10": 4.28, "one-shot HSE06": 5.5}], "agreement": {"margin": 0.05, "all methods": {"on_each_member's_sign": {"agree": 8, "disagree": 0}, "on_each_pair's_order": {"agree": 22, "disagree": 0, "too_close_to_tell": 6}}, "one-shot HSE06 against r²SCAN+rVV10": {"on_each_member's_sign": {"agree": 8, "disagree": 0}, "on_each_pair's_order": {"agree": 22, "disagree": 0, "too_close_to_tell": 6}, "mean_difference": 1.19, "mean_absolute_difference_as_percent_of_the_mean_size": 28.8, "mean_absolute_difference_in_changes_between_members_as_percent_of_their_mean_size": 24.2}, "HSE06 against r²SCAN+rVV10": {"on_each_member's_sign": {"agree": 7, "disagree": 0}, "on_each_pair's_order": {"agree": 16, "disagree": 0, "too_close_to_tell": 5}, "mean_difference": 1.09, "mean_absolute_difference_as_percent_of_the_mean_size": 26.3, "mean_absolute_difference_in_changes_between_members_as_percent_of_their_mean_size": 28.3}}}, {"quantity": "the crystal's ionisation energy through the film's faces, as their mean, in eV", "methods_and_checks": ["Single points, in VASP unless another code is named, on r²SCAN+rVV10 structures that the learned potential PET-MAD searched, at 0 K with static nuclei. One-shot HSE06 is HSE06's energy and levels on r²SCAN+rVV10's orbitals, without self-consistency. The crystals' ionisation energies in HSE06, one-shot or self-consistent, against 9 from photoemission on oxides and GaN: 7% off on average (our mark is 10%), and 3 are too large in size; the changes between them are 71% off (mark 50%), and 24 of 27 go the right way. This missed our marks. A search with twice the effort, from another seed, found a lower form, by over 0.02 J/m², in 0 of 40 bare films that keep their phase. The largest gain was 0.00 J/m², or 0% of their mean surface energy. The records give the forms so found, but a film with no such start may have missed as much. One-shot gaps are wider than self-consistent ones by 10% in TiO2, 32% in CeO2, and within 5% of them in our other compounds that had both."], "members": [{"member": "2 layers", "note": "A film that we count as having left this phase is 1.37 J/m² lower in r²SCAN+rVV10. Any faces with which it leaves its phase are passed over, so its faces needn't be those that it has at other thicknesses.", "r²SCAN+rVV10": 7.4, "one-shot HSE06": 8.14, "HSE06": 8.15}, {"member": "3 layers", "note": "A film that we count as having left this phase is 0.44 J/m² lower in r²SCAN+rVV10. Any faces with which it leaves its phase are passed over, so its faces needn't be those that it has at other thicknesses.", "r²SCAN+rVV10": 8.17, "one-shot HSE06": 8.91, "HSE06": 8.9}, {"member": "4 layers", "note": "A film that we count as having left this phase is 0.86 J/m² lower in r²SCAN+rVV10. Any faces with which it leaves its phase are passed over, so its faces needn't be those that it has at other thicknesses.", "r²SCAN+rVV10": 8.14, "one-shot HSE06": 8.87, "HSE06": 8.86}, {"member": "5 layers", "note": "It narrowly fails our marks itself, but is counted as keeping its phase, since it has a thicker film's faces.", "r²SCAN+rVV10": 8.24, "one-shot HSE06": 8.97, "HSE06": 8.99}, {"member": "6 layers", "r²SCAN+rVV10": 8.27, "one-shot HSE06": 9.0, "HSE06": 9.02}, {"member": "7 layers", "r²SCAN+rVV10": 8.27, "one-shot HSE06": 9.0, "HSE06": 9.02}, {"member": "8 layers", "r²SCAN+rVV10": 8.26, "one-shot HSE06": 8.99, "HSE06": 9.01}, {"member": "12 layers", "r²SCAN+rVV10": 8.24, "one-shot HSE06": 8.98}], "agreement": {"margin": 0.05, "all methods": {"on_each_member's_sign": {"agree": 8, "disagree": 0}, "on_each_pair's_order": {"agree": 17, "disagree": 0, "too_close_to_tell": 11}}, "one-shot HSE06 against r²SCAN+rVV10": {"on_each_member's_sign": {"agree": 8, "disagree": 0}, "on_each_pair's_order": {"agree": 17, "disagree": 0, "too_close_to_tell": 11}, "mean_difference": 0.734, "mean_absolute_difference_as_percent_of_the_mean_size": 9.0, "mean_absolute_difference_in_changes_between_members_as_percent_of_their_mean_size": 2.1}, "HSE06 against r²SCAN+rVV10": {"on_each_member's_sign": {"agree": 7, "disagree": 0}, "on_each_pair's_order": {"agree": 14, "disagree": 0, "too_close_to_tell": 7}, "mean_difference": 0.743, "mean_absolute_difference_as_percent_of_the_mean_size": 9.2, "mean_absolute_difference_in_changes_between_members_as_percent_of_their_mean_size": 4.4}}}, {"quantity": "the mean surface stress, in N/m", "methods_and_checks": ["Single points, in VASP unless another code is named, on r²SCAN+rVV10 structures that the learned potential PET-MAD searched, at 0 K with static nuclei. One-shot HSE06 is HSE06's energy and levels on r²SCAN+rVV10's orbitals, without self-consistency. It hasn't been checked against measurements. A search with twice the effort, from another seed, found a lower form, by over 0.02 J/m², in 0 of 40 bare films that keep their phase. The largest gain was 0.00 J/m², or 0% of their mean surface energy. The records give the forms so found, but a film with no such start may have missed as much."], "members": [{"member": "2 layers", "note": "A film that we count as having left this phase is 1.37 J/m² lower in r²SCAN+rVV10. Any faces with which it leaves its phase are passed over, so its faces needn't be those that it has at other thicknesses.", "r²SCAN+rVV10": -2.55}, {"member": "3 layers", "note": "A film that we count as having left this phase is 0.44 J/m² lower in r²SCAN+rVV10. Any faces with which it leaves its phase are passed over, so its faces needn't be those that it has at other thicknesses.", "r²SCAN+rVV10": 3.43}, {"member": "4 layers", "note": "A film that we count as having left this phase is 0.86 J/m² lower in r²SCAN+rVV10. Any faces with which it leaves its phase are passed over, so its faces needn't be those that it has at other thicknesses.", "r²SCAN+rVV10": 1.63}, {"member": "5 layers", "note": "It narrowly fails our marks itself, but is counted as keeping its phase, since it has a thicker film's faces.", "r²SCAN+rVV10": 2.83}, {"member": "6 layers", "r²SCAN+rVV10": 3.08}, {"member": "7 layers", "r²SCAN+rVV10": 3.12}, {"member": "8 layers", "r²SCAN+rVV10": 3.01}, {"member": "12 layers", "r²SCAN+rVV10": 2.98}]}]}